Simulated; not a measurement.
{"formula": "Ti8SnBi2", "space_group": "C2/m", "property": "electric field gradients and quadrupole couplings", "method": {"name": "r²SCAN", "program": "dft", "known_error": "In our tests on 74 crystals, none a known magnet or with a U, 83 quadrupole couplings lay typically 10% from the measured ones, but small ones can be far off, and in four salts with nearly degenerate d orbitals Fe's Mössbauer splittings were mostly 1.6 to 3 times too large."}, "notes": ["The gradients are for atoms at rest. Vzz is the tensor's principal value of largest size. A coupling is the size of eQVzz/h, for the isotope's tabulated quadrupole moment Q (Stone, IAEA, INDC(NDS)-0833, 2021, and for Bi arXiv:2503.19488). A site's number counts its element's sites in the structure's order. The gradients are calculated with harder PAW data than usual, which can change the gradients at elements other than Bi by about a tenth.", "Spin–orbit coupling is left out, which can move the gradients at and beside Sn and Bi. In our tests it moved some heavy elements' by next to nothing, and Bi's in Bi₂Se₃ by over half.", "The gradients are those of the magnetic state, whose order, uneven filling of the orbitals or slight distortion can give a site a gradient or an asymmetry that the structure's symmetry forbids. Where it makes a site's atoms differ, the largest is given. An NQR line leaves out the hyperfine field of that order, which would split it.", "The remaining notes are on the crystal's structure and ground state.", "r²SCAN can give a metal moments that are too large, or that the real one lacks, and can choose the wrong order."], "caution": "Some of these results are doubtful; see the notes after them.", "structure": {"cell": {"a": 14.146, "b": 4.665, "c": 7.182, "beta": 118.45}, "sites": [["Ti", "4i", 0.0858, 0, 0.445], ["Ti", "4i", 0.1761, 0, 0.8944], ["Ti", "4i", 0.3555, 0, 0.8127], ["Ti", "4i", 0.4685, 0, 0.252], ["Sn", "2a", 0, 0, 0], ["Bi", "4i", 0.2938, 0, 0.3538]], "relaxed_in": "r²SCAN", "starting_structure": "a calculated one from the Alexandria database"}, "values": {"sites": {"Ti1": {"Vzz_1e21_V_per_m2": 3.22, "asymmetry": 0.14, "isotope": "49Ti", "quadrupole_coupling_size_MHz": 19.2, "highest_NQR_line_MHz": 4.11}, "Ti2": {"Vzz_1e21_V_per_m2": 2.22, "asymmetry": 0.45, "isotope": "49Ti", "quadrupole_coupling_size_MHz": 13.2, "highest_NQR_line_MHz": 2.78}, "Ti3": {"Vzz_1e21_V_per_m2": -3.73, "asymmetry": 0.28, "isotope": "49Ti", "quadrupole_coupling_size_MHz": 22.3, "highest_NQR_line_MHz": 4.73}, "Ti4": {"Vzz_1e21_V_per_m2": -2.0, "asymmetry": 0.66, "isotope": "49Ti", "quadrupole_coupling_size_MHz": 12.0, "highest_NQR_line_MHz": 2.44}, "Sn": {"Vzz_1e21_V_per_m2": 4.38, "asymmetry": 0.98}, "Bi": {"Vzz_1e21_V_per_m2": 10.6, "asymmetry": 0.74, "Vzz_axis": "towards a neighbouring Ti", "isotope": "209Bi", "quadrupole_coupling_size_MHz": 108, "highest_NQR_line_MHz": 17.1}}}, "ground_state": {"method": "r²SCAN", "program": "dft", "energy_above_hull_meV_per_atom": 47, "magnetic_order": "antiferromagnetic"}, "notes_on_the_results": {"notes": ["By Löwdin's projections, Bi's p orbital along the axis of Vzz holds 1.26 electrons, and the two across it 1.30 each on average. These counts move charge from anions to cations, so they compare only between sites with like neighbours, and to about 0.03 electron. In our tests an imbalance of under 0.2 electron followed the gradient poorly.", "At Ti1, Ti2, Ti3, Ti4 and Sn, a coarser mesh of k-points may change the gradient by up to a quarter, or by 0.04 × 10²¹ V/m² where it is small.", "Where the asymmetry is near 1, Vzz's sign and axis say little."]}, "run_times": {"this_property": ["r²SCAN single point with electric field gradients, 2 runs (22 atoms, spin-polarised, 800 eV cutoff): 6.7 min (210 k-points) and 54 min (448 k-points) on 16 vCPUs (AMD EPYC).", "r²SCAN single point (22 atoms, 210 k-points, spin-polarised): 2.1 min on 16 vCPUs (AMD EPYC).", "Together these used 17 vCPU-hours."]}}